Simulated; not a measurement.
{"fragment": "cyclo[C(CH2CH3)(SiCl2)CHCHCHCH]", "formula": "SiC7H9Cl2", "face": "NiSi₂(111)", "about": "Part of a network of reactions for the thermal atomic layer deposition of NiSi2 on itself. The slab was cut from the crystal at rev-vdW-DF2's lattice (a = 5.437 Å), and is 10.9 Å thick, with its lowest 50% of atoms held and Si outermost. In rev-vdW-DF2 it had the lowest surface energy of 18 endings of 9 low-index faces that aren't polar, each in its smallest cell, at chemical potentials midway between those of the film's equilibria with its two neighbouring solids. In rev-vdW-DF2's tests of this slab with Cl, CO and an adatom, a finer k-mesh than the energies' moved an energy of adsorption by up to 0.02 eV (2.5%), a wider cell (where the site was the same) by 0.009 eV (1.1%), and more held layers by 0.01 eV (1.2%), where the percentages are of those energies' mean size.", "method": "Plane-wave PAW DFT. rev-vdW-DF2 made the structures and vibrations, from starts that learned potentials proposed, and r²SCAN+rVV10, optB88-vdW and RPBE are single points on those structures. optB88-vdW is close kin to rev-vdW-DF2, so their agreement shows little, and RPBE has no dispersion, so it binds large fragments too weakly. A star marks what is adsorbed. Each fragment is alone in its cell on a clean face, where a film that grows is crowded and rough. Energies are electronic, with no zero-point energy unless they say so. The slab is Ni48Si96, with its lowest 72 atoms held, in a cell of 1.54 nm² by 30 Å, with a dipole correction. Its k-mesh is 2×2 shifted for structures and 2×2 shifted for energies, which are extrapolated from a Gaussian smearing of 0.2 eV. Each energy had a search for lower electronic states. rev-vdW-DF2's also tested for a magnet, and the other methods have spin only where it found one. Free molecules and solids were relaxed in rev-vdW-DF2 too, in cells and meshes of their own, and each method has one cutoff for them and the slab. Atoms count as bonded within 1.22 times the sum of their covalent radii plus 0.1 Å, and hollows of different stacking aren't told apart. Wavenumbers are with the slab held still, so by the reduced mass the stretch of a bond to one of its atoms is too low, by up to about half where that atom is much the lighter.", "search": "The learned potential PET-MAD relaxed 112 starts, which were made by docking it at random sites. It then tried 96 changes to the lowest. Another learned potential relaxed 144 more starts. DFT relaxed 4 of the proposed structures.", "known_errors": ["Against 9 binding energies of H, O and small molecules on Ru, Rh and Ir, derived from measurements, the mean absolute error was 0.33 eV (29% of the mean size) in rev-vdW-DF2, 0.49 (43%) in r²SCAN+rVV10, 0.33 (29%) in optB88-vdW and 0.29 (25%) in RPBE. In rev-vdW-DF2, all of them were too strong. RPBE's error is mostly that of NH₃ and two alkanes, which it binds too weakly or not at all. In rev-vdW-DF2, 7 differences between them of over 0.2 eV (0.61 on average) were 25% off, and 100% had the right sign. So rev-vdW-DF2 missed our pass mark (0.2 eV and 25%, with differences under 50% off and 85% right in sign). Trends between faces are barely tested. No measured case had a halogen, a precursor or a large ligand, or was on Mo or a compound.", "A random 75 early fragments were searched again, about three times as hard and from another seed. In rev-vdW-DF2 that found a state over 0.1 eV lower (3% of a mean formation energy) in 6 of them, by at most 0.8 eV. The larger ones among them had had about 50 to 65 starts on PET-MAD, where later ones have 112."], "first_starts_that_became_something_else_on_PET-MAD": {"cyclo[C(CH2CH3)(SiCl)CHCHCHCH]* + Cl*": 14, "cyclo[C(CH2CH3)CH(SiCl2)CHCHCH]*": 7, "(EtCp)* + SiCl2*": 4, "[CH3][CH2][C]12[CH][CH][CH][CH]1[Si]2([Cl])[Cl]*": 2, "others": 4}, "formation_energy_eV": {"reaction": "7 CH4(g) + SiH4(g) + 2 HCl(g) → cyclo[C(CH2CH3)(SiCl2)CHCHCHCH]* + 12.5 H2(g)", "rev-vdW-DF2": 4.09, "r²SCAN+rVV10": 4.75, "optB88-vdW": 3.92, "RPBE": 7.05, "range": "3.13 eV, 63% of their mean size (0.83 eV without RPBE)", "signs": "agree"}, "in_rev-vdW-DF2": {"bonded": "Si to 1 Si; C to 1 Si (×2)", "bonds_to_the_slab_Å": {"Si9–Si(s)": [2.31], "C12–Si(s)": [2.02], "C18–Si(s)": [2.01]}, "own_bonds_Å": {"C1–C5": 1.53, "C5–C8": 1.6, "C8–Si9": 1.91, "Si9–Cl10": 2.09, "Si9–Cl11": 2.1, "C8–C12": 1.58, "C12–C14": 1.5, "C14–C16": 1.36, "C8–C18": 1.57, "C16–C18": 1.49}, "bader_charge_e": -1.15, "bader_charges_e": {"C1": 0.03, "C5": 0.03, "C8": -0.63, "Si9": 1.93, "Cl10": -0.74, "Cl11": -0.75, "C12": -0.52, "C14": -0.06, "C16": -0.06, "C18": -0.53}, "work_function_eV": {"clean": 4.74, "with_it": 4.54}, "largest_move_of_a_slab_atom_Å": 0.22, "poses_and_their_eV_above_it_on_the_structures_mesh": [["Si to 1 Si; C to 1 Si (×2)", 0.0], ["Si to 1 Si; C to 1 Si (×2)", 0.03], ["Si to 1 Si; C to 1 Si (×2)", 0.09]], "structure_Å": "C1 0.00 0.00 4.88; H2 1.01 -0.28 4.57; H3 -0.13 1.08 4.73; H4 -0.08 -0.20 5.96; C5 -1.08 -0.80 4.15; H6 -2.06 -0.40 4.45; H7 -1.06 -1.84 4.51; C8 -1.04 -0.80 2.55; Si9 -0.16 -2.44 2.12; Cl10 1.70 -2.48 3.07; Cl11 -1.27 -3.98 3.00; C12 -2.55 -0.67 2.09; H13 -3.21 -1.34 2.66; C14 -2.77 0.79 2.35; H15 -3.76 1.23 2.47; C16 -1.60 1.47 2.33; H17 -1.50 2.55 2.45; C18 -0.45 0.56 2.06; H19 0.48 0.84 2.59; Si(s) 0.15 -2.96 -0.10; Si(s) -3.03 -1.02 0.16; Si(s) 0.06 0.77 0.13"}, "run_times": ["a search for a fragment's poses with the learned potential PET-MAD (163 atoms): 1,416 s on 16 vCPUs (Intel Xeon).", "relaxations with a learned potential, and not DFT (163 atoms): 28 s on one shared H100.", "rev-vdW-DF2 relaxation of a slab, 5 runs (144 to 163 atoms): 56 to 475 s each on 16 vCPUs (AMD EPYC, Intel Xeon).", "rev-vdW-DF2 single point on a slab, with a search for lower electronic states, 3 runs (144 to 163 atoms): 43 to 505 s each on 16 vCPUs (AMD EPYC).", "r²SCAN+rVV10 single point on a slab, with a search for lower electronic states, 2 runs (144 to 163 atoms): 229 to 233 s each on 16 vCPUs (AMD EPYC).", "optB88-vdW single point on a slab, with a search for lower electronic states, 2 runs (144 to 163 atoms): 49 to 57 s each on 16 vCPUs (AMD EPYC).", "RPBE single point on a slab, with a search for lower electronic states, 2 runs (144 to 163 atoms): 35 to 171 s each on 16 vCPUs (AMD EPYC, Intel Xeon).", "rev-vdW-DF2 force constants of an adsorbate by finite differences in the DFT code, 4 runs (163 atoms): 1,035 to 1,092 s each on 16 vCPUs (AMD EPYC)."]}